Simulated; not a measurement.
{"material": "PdTe₂ on BAs(110)", "family": "metallic compounds on III–V and II–VI semiconductors", "design": {"semiconductor": "BAs", "face": "(110)", "contact": "PdTe2"}, "name": "PdTe₂ on BAs(110)", "semiconductor": "BAs", "semiconductor_face": "(110)", "contact": "PdTe2", "contact_structure": "relaxed from COD 2004955", "contact_space_group": "P-3m1", "spin": "none, so any magnetic order is left out", "terminating_element": null, "segregated_element": null, "method": "Periodic cells of alternating semiconductor and contact, each with two interfaces and its own orientation of the contact, which takes the strain. The learned potential PET-MAD chose each cell's endings and arrangement. Our DFT code then relaxed all but the semiconductor's middle in r²SCAN (PAW, 480 eV). A barrier joins r²SCAN's Fermi level to the bulk's HSE06 band edges through the electrostatic potential in that middle, with spin–orbit coupling in the valence edge. It and the interface energy are means of the cell's two interfaces. The interface energy is against the bulk semiconductor and the strained contact, whose strain energy is the learned potential's, at the chemical potentials given, which are in the middle of any range that is left free, and against the pure element for any added atoms. That with no reservoir has each cell at the potentials that favour it least, of those that the two crystals allow. A relaxation has settled once its forces are under 0.12 eV/Å and the next step promises under 0.03 eV, or once they are under 0.35 eV/Å and two steps have gained under 0.03 eV.", "check_against_measurements": {"summary": "This method failed its comparison with measurements on such contacts. Against 47 published barriers of cleanly laid contacts on III–V crystals, nearly all pure metals and two on an antimony-covered face, it was 0.30 eV off (root mean square), and 0.19 eV too low on average. The difference between two contacts on one crystal was 0.22 eV off, which is worse than the 0.17 eV of predicting none, though the difference between two semiconductors under one metal did beat that. These compounds, the ordered alloys and interface energies are unchecked. So these values are this method's, and aren't known to be a real contact's.", "properties": {}}, "notes": ["arsenic's chemical potential is against its layers as r²SCAN relaxed them, which lie much further apart than in grey arsenic", "every interface is clean and at 0 K; the search lets the outer 3 to 4 Å of each crystal mix, which for a reactive metal can take up most or all of the contact, as that may be only 11 Å thick", "the search is short and can miss the lowest arrangement, and the barriers have no image lowering or band bending", "the k-mesh is shifted to leave out the zone's centre, so states at a band's very edge aren't sampled; a negative barrier means that the Fermi level lies in the band, and its size is rough", "VASP supplied the band edges' small steps from the k-mesh to the true extrema, and the spin–orbit shift"], "caution": "Some of these results are doubtful; see the notes after them.", "electron_barrier_eV": 1.41, "hole_barrier_eV": 0.35, "hse06_band_gap_eV": 1.76, "interface_energy_J_per_m2": 1.14, "interface_energy_with_no_reservoir_J_per_m2": 1.31, "values_are": "means over the cells", "cells_without_a_result": 0, "barrier_standard_error_eV": 0.17, "barrier_standard_error_is": "from these cells' scatter", "chemical_potentials_against_the_elements_eV": {"B": -0.1, "As": -0.1, "Pd": -0.51, "Te": -0.25}, "cells": [{"contact_face": "(10-10)", "contact_strains_percent": [5.6, -4.0], "area_angstrom2": 64.8, "formula": "As49B45Pd13Te22", "electron_barrier_eV": 1.24, "hole_barrier_eV": 0.52, "interface_energy_J_per_m2": 1.21, "rough_electron_barriers_at_the_semiconductors_upper_and_lower_faces_from_the_field_in_its_middle_eV": [1.44, 1.03], "k_mesh": [4, 4, 1], "largest_force_eV_per_angstrom": 0.094, "relaxation_settled": true, "thickest_mixed_layer_angstrom": 0.2, "contact_atoms": 35, "contact_atoms_over_3.6_angstrom_from_the_semiconductors": 24, "structure_from_the_learned_potential": {"lattice_angstrom": [[6.769, 0.0, 0.0], [0.0, 9.573, 0.0], [-0.873, 0.78, 35.11]], "species": ["Te", "Te", "Pd", "Te", "Te", "Te", "Pd", "Pd", "As", "Te", "As", "B", "As", "B", "As", "B", "As", "B", "B", "As", "As", "B", "As", "As", "B", "B", "As", "B", "As", "B", "As", "B", "As", "B", "As", "B", "As", "B", "As", "B", "As", "B", "As", "B", "As", "B", "As", "B", "As", "B", "As", "B", "As", "B", "As", "B", "As", "B", "As", "B", "As", "B", "As", "B", "As", "B", "As", "B", "As", "B", "As", "B", "As", "B", "As", "B", "As", "B", "As", "B", "As", "B", "As", "B", "As", "As", "B", "As", "B", "As", "As", "B", "B", "B", "As", "B", "As", "As", "As", "B", "B", "As", "As", "Pd", "Te", "Te", "Te", "Te", "Pd", "Pd", "Pd", "Te", "Te", "Te", "Te", "Te", "Te", "Pd", "Pd", "Pd", "Te", "Te", "Te", "Te", "Te", "Te", "Pd", "Pd", "Pd"], "cartesian_positions_angstrom": [[3.713, 8.682, -12.97], [1.1, 2.097, -12.687], [3.218, 3.693, -12.525], [5.488, 5.131, -12.572], [6.561, 8.609, -11.438], [1.947, 6.884, -10.772], [0.186, 1.368, -10.239], [4.232, 7.951, -10.244], [6.347, 3.716, -10.167], [3.648, 3.298, -10.003], [2.209, 1.34, -8.701], [3.699, 9.419, -8.54], [4.965, 6.165, -8.483], [6.609, 4.833, -8.468], [1.589, 5.897, -8.39], [3.374, 4.833, -8.347], [5.52, 0.79, -8.266], [1.809, 2.369, -6.849], [1.609, 7.26, -6.835], [0.047, 3.557, -6.818], [3.34, 8.386, -6.795], [5.19, 2.304, -6.761], [6.623, 8.471, -6.762], [3.477, 3.562, -6.727], [5.009, 7.189, -6.707], [-0.011, 0.012, -5.051], [5.09, 5.975, -5.064], [0.018, 4.766, -5.097], [5.074, 1.19, -5.04], [3.368, 0.003, -5.084], [1.682, 6.005, -5.106], [3.405, 4.79, -5.064], [1.693, 1.202, -5.108], [1.692, 2.393, -3.384], [0.0, 8.376, -3.384], [1.692, 7.18, -3.384], [0.0, 3.59, -3.384], [5.077, 2.393, -3.384], [3.384, 8.376, -3.384], [5.077, 7.18, -3.384], [3.384, 3.59, -3.384], [3.384, 4.786, -1.692], [1.692, 1.197, -1.692], [3.384, 0.0, -1.692], [1.692, 5.983, -1.692], [0.0, 4.786, -1.692], [5.077, 1.197, -1.692], [0.0, 0.0, -1.692], [5.077, 5.983, -1.692], [5.077, 7.18, 0.0], [3.384, 3.59, 0.0], [5.077, 2.393, 0.0], [3.384, 8.376, 0.0], [1.692, 7.18, 0.0], [0.0, 3.59, 0.0], [1.692, 2.393, 0.0], [0.0, 8.376, 0.0], [0.0, 0.0, 1.692], [5.077, 5.983, 1.692], [0.0, 4.786, 1.692], [5.077, 1.197, 1.692], [3.384, 0.0, 1.692], [1.692, 5.983, 1.692], [3.384, 4.786, 1.692], [1.692, 1.197, 1.692], [1.692, 2.393, 3.384], [0.0, 8.376, 3.384], [1.692, 7.18, 3.384], [0.0, 3.59, 3.384], [5.077, 2.393, 3.384], [3.384, 8.376, 3.384], [5.077, 7.18, 3.384], [3.384, 3.59, 3.384], [3.398, 4.78, 5.072], [1.693, 1.2, 5.067], [3.382, -0.006, 5.103], [1.7, 5.966, 5.047], [-0.01, 4.778, 5.081], [5.064, 1.202, 5.1], [-0.012, 0.018, 5.052], [5.075, 5.992, 5.092], [1.681, 7.183, 6.691], [6.768, 8.385, 6.706], [1.687, 2.413, 6.734], [6.754, 3.571, 6.771], [3.382, 3.603, 6.781], [5.078, 7.192, 6.809], [3.379, 8.381, 6.832], [5.084, 2.344, 6.85], [1.582, 6.011, 8.352], [1.706, 1.246, 8.414], [6.726, 4.742, 8.446], [0.123, 9.486, 8.436], [3.37, 4.876, 8.456], [5.088, 6.01, 8.524], [3.347, 0.016, 8.575], [5.132, 1.103, 8.626], [0.709, 7.924, 9.795], [3.391, 3.594, 10.048], [1.634, 2.48, 10.071], [5.163, 2.468, 10.228], [0.024, 3.75, 10.284], [3.007, 8.609, 10.44], [5.614, 6.814, 10.86], [1.916, 1.067, 11.819], [3.66, 5.329, 12.042], [4.975, 1.58, 12.403], [6.708, 7.406, 13.159], [4.907, 3.827, 13.826], [0.256, 0.423, 13.885], [2.416, 6.759, 14.05], [4.814, 6.148, 15.095], [0.263, 2.858, 15.073], [2.572, 9.18, 15.203], [1.346, 5.978, 16.493], [3.605, 2.841, 16.374], [5.885, 9.311, 16.311], [3.712, 5.288, 17.529], [5.989, 2.139, 17.482], [1.449, 8.495, 17.522], [6.052, 4.577, 18.635], [1.574, 1.403, 18.629], [3.84, 7.736, 18.638], [0.326, 7.772, 19.855], [2.531, 4.52, 19.993], [4.918, 1.361, 19.861], [2.686, 7.001, 20.968], [4.866, 3.748, 21.04], [0.416, 0.567, 21.078]]}, "structure_relaxed_in_r2scan": {"lattice_angstrom": [[6.769, 0.0, 0.0], [0.0, 9.573, 0.0], [-0.886, 0.712, 35.075]], "species": ["Te", "Te", "Pd", "Te", "Te", "Te", "Pd", "Pd", "As", "Te", "As", "B", "As", "B", "As", "B", "As", "B", "B", "As", "As", "B", "As", "As", "B", "B", "As", "B", "As", "B", "As", "B", "As", "B", "As", "B", "As", "B", "As", "B", "As", "B", "As", "B", "As", "B", "As", "B", "As", "B", "As", "B", "As", "B", "As", "B", "As", "B", "As", "B", "As", "B", "As", "B", "As", "B", "As", "B", "As", "B", "As", "B", "As", "B", "As", "B", "As", "B", "As", "B", "As", "B", "As", "B", "As", "As", "B", "As", "B", "As", "As", "B", "B", "B", "As", "B", "As", "As", "As", "B", "B", "As", "As", "Pd", "Te", "Te", "Te", "Te", "Pd", "Pd", "Pd", "Te", "Te", "Te", "Te", "Te", "Te", "Pd", "Pd", "Pd", "Te", "Te", "Te", "Te", "Te", "Te", "Pd", "Pd", "Pd"], "cartesian_positions_angstrom": [[3.675, 8.752, -12.966], [1.083, 2.124, -12.709], [3.202, 3.728, -12.521], [5.46, 5.217, -12.629], [6.543, 8.634, -11.372], [1.963, 6.864, -10.813], [0.173, 1.377, -10.248], [4.223, 7.977, -10.19], [6.306, 3.727, -10.181], [3.654, 3.331, -10.018], [2.204, 1.322, -8.744], [3.686, 9.44, -8.502], [4.978, 6.15, -8.461], [6.608, 4.827, -8.46], [1.603, 5.886, -8.415], [3.385, 4.83, -8.345], [5.503, 0.804, -8.298], [1.802, 2.343, -6.869], [1.615, 7.246, -6.841], [0.04, 3.546, -6.816], [3.355, 8.366, -6.779], [5.174, 2.298, -6.772], [6.638, 8.458, -6.775], [3.469, 3.552, -6.734], [5.021, 7.182, -6.702], [-0.003, 0.001, -5.057], [5.087, 5.967, -5.064], [0.015, 4.758, -5.097], [5.082, 1.184, -5.046], [3.371, 0.001, -5.08], [1.673, 6.0, -5.108], [3.397, 4.785, -5.07], [1.698, 1.197, -5.111], [1.692, 2.393, -3.384], [0.0, 8.376, -3.384], [1.692, 7.18, -3.384], [0.0, 3.59, -3.384], [5.077, 2.393, -3.384], [3.384, 8.376, -3.384], [5.077, 7.18, -3.384], [3.384, 3.59, -3.384], [3.384, 4.786, -1.692], [1.692, 1.197, -1.692], [3.384, 0.0, -1.692], [1.692, 5.983, -1.692], [0.0, 4.786, -1.692], [5.077, 1.197, -1.692], [0.0, 0.0, -1.692], [5.077, 5.983, -1.692], [5.077, 7.18, 0.0], [3.384, 3.59, 0.0], [5.077, 2.393, 0.0], [3.384, 8.376, 0.0], [1.692, 7.18, 0.0], [0.0, 3.59, 0.0], [1.692, 2.393, 0.0], [0.0, 8.376, 0.0], [0.0, 0.0, 1.692], [5.077, 5.983, 1.692], [0.0, 4.786, 1.692], [5.077, 1.197, 1.692], [3.384, 0.0, 1.692], [1.692, 5.983, 1.692], [3.384, 4.786, 1.692], [1.692, 1.197, 1.692], [1.692, 2.393, 3.384], [0.0, 8.376, 3.384], [1.692, 7.18, 3.384], [0.0, 3.59, 3.384], [5.077, 2.393, 3.384], [3.384, 8.376, 3.384], [5.077, 7.18, 3.384], [3.384, 3.59, 3.384], [3.399, 4.781, 5.075], [1.695, 1.199, 5.068], [3.382, -0.006, 5.103], [1.695, 5.965, 5.054], [-0.013, 4.778, 5.079], [5.063, 1.2, 5.103], [-0.009, 0.017, 5.057], [5.074, 5.992, 5.093], [1.683, 7.18, 6.702], [6.774, 8.385, 6.715], [1.69, 2.413, 6.735], [6.755, 3.576, 6.775], [3.386, 3.599, 6.782], [5.076, 7.188, 6.809], [3.378, 8.376, 6.827], [5.087, 2.349, 6.853], [1.575, 6.008, 8.372], [1.713, 1.245, 8.412], [6.728, 4.745, 8.452], [0.129, 9.488, 8.456], [3.366, 4.871, 8.462], [5.084, 6.0, 8.523], [3.351, 0.008, 8.574], [5.134, 1.108, 8.627], [0.698, 7.949, 9.828], [3.399, 3.588, 10.058], [1.646, 2.477, 10.07], [5.173, 2.472, 10.241], [0.039, 3.769, 10.307], [3.021, 8.58, 10.428], [5.603, 6.818, 10.859], [1.966, 1.084, 11.815], [3.66, 5.333, 12.045], [4.978, 1.62, 12.43], [6.736, 7.403, 13.159], [4.946, 3.862, 13.814], [0.319, 0.451, 13.844], [2.469, 6.768, 14.056], [4.827, 6.142, 15.122], [0.298, 2.887, 15.069], [2.571, 9.138, 15.218], [1.306, 5.941, 16.543], [3.594, 2.856, 16.426], [5.878, 9.328, 16.273], [3.711, 5.299, 17.556], [6.01, 2.151, 17.456], [1.428, 8.484, 17.517], [6.114, 4.603, 18.577], [1.591, 1.407, 18.578], [3.847, 7.75, 18.616], [0.259, 7.771, 19.834], [2.524, 4.52, 19.966], [4.928, 1.379, 19.82], [2.631, 7.018, 20.941], [4.854, 3.752, 21.005], [0.39, 0.55, 21.038]]}}, {"contact_face": "(0001)", "contact_strains_percent": [-4.0, -5.9], "area_angstrom2": 64.8, "formula": "As53B51Pd12Te28", "electron_barrier_eV": 1.58, "hole_barrier_eV": 0.18, "interface_energy_J_per_m2": 1.07, "rough_electron_barriers_at_the_semiconductors_upper_and_lower_faces_from_the_field_in_its_middle_eV": [1.51, 1.65], "k_mesh": [4, 4, 1], "largest_force_eV_per_angstrom": 0.048, "relaxation_settled": true, "thickest_mixed_layer_angstrom": 0.4, "contact_atoms": 40, "contact_atoms_over_3.6_angstrom_from_the_semiconductors": 29, "structure_from_the_learned_potential": {"lattice_angstrom": [[-6.769, 0.0, 0.0], [-3.384, -9.573, 0.0], [-2.534, -1.107, 39.646]], "species": ["Te", "Te", "Te", "Te", "Te", "Pd", "Te", "Te", "Te", "Te", "As", "As", "B", "As", "B", "As", "B", "As", "B", "As", "As", "B", "B", "B", "As", "B", "As", "B", "B", "As", "As", "As", "B", "B", "As", "B", "As", "B", "As", "B", "As", "B", "As", "B", "As", "B", "As", "B", "As", "B", "As", "B", "As", "B", "As", "B", "As", "B", "As", "B", "As", "B", "As", "B", "As", "B", "As", "B", "As", "B", "As", "B", "As", "B", "As", "B", "As", "B", "As", "B", "As", "B", "As", "B", "As", "B", "As", "B", "As", "As", "B", "B", "As", "As", "As", "B", "B", "As", "B", "As", "B", "B", "B", "As", "As", "As", "B", "B", "As", "B", "B", "As", "As", "Te", "Te", "Te", "Te", "Pd", "As", "Te", "Te", "Te", "Te", "Te", "Pd", "Pd", "Pd", "Pd", "Pd", "Te", "Te", "Te", "Te", "Te", "Te", "Te", "Te", "Te", "Te", "Pd", "Pd", "Pd", "Pd", "Pd"], "cartesian_positions_angstrom": [[-6.526, -8.198, -15.39], [-6.637, -4.469, -15.426], [-3.179, -2.535, -15.347], [-3.26, -6.287, -15.376], [-6.595, -0.594, -15.23], [-6.674, -0.654, -12.525], [-5.35, -3.042, -12.337], [-6.023, -9.459, -12.235], [-8.557, -8.067, -12.164], [-1.646, -4.153, -11.615], [-3.372, -5.853, -10.265], [-6.778, -5.899, -10.243], [-5.073, -2.366, -10.189], [-6.781, -1.227, -10.145], [-8.479, -7.123, -10.088], [-3.306, -1.264, -10.08], [-1.65, -2.495, -10.03], [-5.092, -8.256, -8.551], [-3.433, -9.514, -8.5], [-5.054, -3.606, -8.502], [-8.467, -8.383, -8.483], [-6.728, -9.533, -8.463], [-6.768, -4.804, -8.458], [-3.362, -4.809, -8.454], [-1.68, -3.615, -8.338], [-5.077, -2.382, -6.804], [-6.776, -1.171, -6.795], [-8.456, -7.189, -6.782], [-5.074, -7.204, -6.773], [-3.38, -1.18, -6.771], [-6.755, -5.998, -6.771], [-3.388, -6.003, -6.77], [-1.689, -2.373, -6.718], [-6.767, -4.79, -5.082], [-8.459, -8.372, -5.077], [-3.385, -4.79, -5.084], [-5.075, -8.376, -5.078], [-3.386, 0.004, -5.071], [-5.077, -3.582, -5.094], [-6.765, 0.002, -5.08], [-1.69, -3.588, -5.058], [-5.077, -2.393, -3.384], [-6.769, -5.983, -3.384], [-1.692, -2.393, -3.384], [-3.384, -5.983, -3.384], [-5.077, -7.18, -3.384], [-3.384, -1.197, -3.384], [-8.461, -7.18, -3.384], [-6.769, -1.197, -3.384], [-3.384, 0.0, -1.692], [-5.077, -3.59, -1.692], [-6.769, 0.0, -1.692], [-1.692, -3.59, -1.692], [-3.384, -4.786, -1.692], [-5.077, -8.376, -1.692], [-6.769, -4.786, -1.692], [-8.461, -8.376, -1.692], [-5.077, -7.18, 0.0], [-3.384, -1.197, 0.0], [-8.461, -7.18, 0.0], [-6.769, -1.197, 0.0], [-1.692, -2.393, 0.0], [-3.384, -5.983, 0.0], [-5.077, -2.393, 0.0], [-6.769, -5.983, 0.0], [-3.384, -4.786, 1.692], [-5.077, -8.376, 1.692], [-6.769, -4.786, 1.692], [-8.461, -8.376, 1.692], [-6.769, 0.0, 1.692], [-1.692, -3.59, 1.692], [-3.384, 0.0, 1.692], [-5.077, -3.59, 1.692], [-1.692, -2.393, 3.384], [-3.384, -5.983, 3.384], [-5.077, -2.393, 3.384], [-6.769, -5.983, 3.384], [-8.461, -7.18, 3.384], [-6.769, -1.197, 3.384], [-5.077, -7.18, 3.384], [-3.384, -1.197, 3.384], [-6.771, 0.002, 5.08], [-1.696, -3.588, 5.075], [-3.386, -0.003, 5.075], [-5.076, -3.588, 5.074], [-6.771, -4.787, 5.074], [-8.46, -8.378, 5.081], [-3.386, -4.795, 5.075], [-5.081, -8.378, 5.081], [-3.388, -6.003, 6.757], [-1.704, -2.382, 6.763], [-5.071, -2.382, 6.762], [-6.772, -5.995, 6.765], [-3.388, -1.174, 6.777], [-6.772, -1.19, 6.781], [-5.079, -7.197, 6.786], [-8.466, -7.197, 6.786], [-5.058, -3.614, 8.416], [-6.774, -4.734, 8.41], [-1.722, -3.615, 8.417], [-3.39, -4.817, 8.421], [-3.39, -9.545, 8.487], [-6.775, -9.581, 8.495], [-8.465, -8.378, 8.508], [-5.084, -8.378, 8.508], [-6.777, -5.947, 10.046], [-5.045, -2.411, 10.054], [-1.739, -2.409, 10.055], [-6.776, -1.29, 10.067], [-8.483, -7.085, 10.12], [-5.069, -7.084, 10.12], [-3.392, -5.845, 10.202], [-3.394, -1.159, 10.225], [-5.074, -3.32, 12.178], [-1.707, -3.314, 12.181], [-8.259, -7.813, 12.264], [-5.291, -7.815, 12.264], [-6.779, -5.385, 12.487], [-6.775, -1.172, 12.58], [-6.791, -5.48, 15.376], [-6.729, -9.387, 15.584], [-3.42, -7.464, 15.572], [-3.379, -3.584, 15.626], [-6.73, -1.694, 15.686], [-4.486, -1.684, 17.154], [-4.522, -9.346, 17.136], [-7.925, -7.434, 16.988], [-4.568, -5.521, 17.014], [-7.911, -3.634, 17.078], [-9.027, -9.306, 18.575], [-5.722, -7.406, 18.532], [-2.335, -5.563, 18.498], [-5.673, -3.628, 18.57], [-2.243, -1.72, 18.62], [-6.792, -9.38, 21.306], [-3.481, -7.47, 21.278], [-6.866, -5.477, 21.254], [-3.428, -3.599, 21.332], [-6.816, -1.681, 21.371], [-4.574, -1.698, 22.837], [-4.592, -9.341, 22.863], [-7.981, -7.425, 22.698], [-4.626, -5.529, 22.728], [-7.971, -3.615, 22.847]]}, "structure_relaxed_in_r2scan": {"lattice_angstrom": [[-6.769, 0.0, 0.0], [-3.384, -9.573, 0.0], [-2.509, -1.129, 39.576]], "species": ["Te", "Te", "Te", "Te", "Te", "Pd", "Te", "Te", "Te", "Te", "As", "As", "B", "As", "B", "As", "B", "As", "B", "As", "As", "B", "B", "B", "As", "B", "As", "B", "B", "As", "As", "As", "B", "B", "As", "B", "As", "B", "As", "B", "As", "B", "As", "B", "As", "B", "As", "B", "As", "B", "As", "B", "As", "B", "As", "B", "As", "B", "As", "B", "As", "B", "As", "B", "As", "B", "As", "B", "As", "B", "As", "B", "As", "B", "As", "B", "As", "B", "As", "B", "As", "B", "As", "B", "As", "B", "As", "B", "As", "As", "B", "B", "As", "As", "As", "B", "B", "As", "B", "As", "B", "B", "B", "As", "As", "As", "B", "B", "As", "B", "B", "As", "As", "Te", "Te", "Te", "Te", "Pd", "As", "Te", "Te", "Te", "Te", "Te", "Pd", "Pd", "Pd", "Pd", "Pd", "Te", "Te", "Te", "Te", "Te", "Te", "Te", "Te", "Te", "Te", "Pd", "Pd", "Pd", "Pd", "Pd"], "cartesian_positions_angstrom": [[-6.548, -8.155, -15.367], [-6.681, -4.455, -15.445], [-3.208, -2.551, -15.319], [-3.286, -6.256, -15.384], [-6.586, -0.566, -15.221], [-6.664, -0.656, -12.519], [-5.463, -3.081, -12.328], [-6.11, -9.527, -12.278], [-8.565, -8.078, -12.153], [-1.599, -4.076, -11.657], [-3.334, -5.896, -10.235], [-6.8, -5.927, -10.223], [-5.1, -2.382, -10.167], [-6.786, -1.222, -10.128], [-8.468, -7.146, -10.079], [-3.338, -1.286, -10.084], [-1.663, -2.487, -10.043], [-5.088, -8.262, -8.553], [-3.428, -9.51, -8.501], [-5.056, -3.626, -8.489], [-8.458, -8.393, -8.473], [-6.731, -9.546, -8.47], [-6.77, -4.819, -8.462], [-3.357, -4.82, -8.452], [-1.679, -3.622, -8.346], [-5.073, -2.387, -6.804], [-6.774, -1.18, -6.795], [-8.453, -7.193, -6.772], [-5.076, -7.2, -6.778], [-3.377, -1.187, -6.77], [-6.758, -5.998, -6.764], [-3.384, -6.005, -6.764], [-1.688, -2.378, -6.728], [-6.768, -4.788, -5.08], [-8.458, -8.377, -5.077], [-3.384, -4.789, -5.082], [-5.075, -8.378, -5.08], [-3.384, 0.002, -5.074], [-5.077, -3.584, -5.09], [-6.766, 0.003, -5.084], [-1.69, -3.591, -5.057], [-5.077, -2.393, -3.384], [-6.769, -5.983, -3.384], [-1.692, -2.393, -3.384], [-3.384, -5.983, -3.384], [-5.077, -7.18, -3.384], [-3.384, -1.197, -3.384], [-8.461, -7.18, -3.384], [-6.769, -1.197, -3.384], [-3.384, 0.0, -1.692], [-5.077, -3.59, -1.692], [-6.769, 0.0, -1.692], [-1.692, -3.59, -1.692], [-3.384, -4.786, -1.692], [-5.077, -8.376, -1.692], [-6.769, -4.786, -1.692], [-8.461, -8.376, -1.692], [-5.077, -7.18, 0.0], [-3.384, -1.197, 0.0], [-8.461, -7.18, 0.0], [-6.769, -1.197, 0.0], [-1.692, -2.393, 0.0], [-3.384, -5.983, 0.0], [-5.077, -2.393, 0.0], [-6.769, -5.983, 0.0], [-3.384, -4.786, 1.692], [-5.077, -8.376, 1.692], [-6.769, -4.786, 1.692], [-8.461, -8.376, 1.692], [-6.769, 0.0, 1.692], [-1.692, -3.59, 1.692], [-3.384, 0.0, 1.692], [-5.077, -3.59, 1.692], [-1.692, -2.393, 3.384], [-3.384, -5.983, 3.384], [-5.077, -2.393, 3.384], [-6.769, -5.983, 3.384], [-8.461, -7.18, 3.384], [-6.769, -1.197, 3.384], [-5.077, -7.18, 3.384], [-3.384, -1.197, 3.384], [-6.77, 0.003, 5.084], [-1.695, -3.586, 5.076], [-3.386, -0.001, 5.074], [-5.075, -3.587, 5.075], [-6.77, -4.785, 5.076], [-8.459, -8.378, 5.08], [-3.385, -4.793, 5.077], [-5.08, -8.378, 5.08], [-3.386, -6.004, 6.762], [-1.705, -2.378, 6.761], [-5.069, -2.379, 6.761], [-6.77, -5.995, 6.763], [-3.386, -1.173, 6.775], [-6.77, -1.19, 6.786], [-5.079, -7.192, 6.784], [-8.462, -7.191, 6.784], [-5.051, -3.604, 8.419], [-6.773, -4.732, 8.411], [-1.724, -3.605, 8.418], [-3.389, -4.82, 8.435], [-3.387, -9.537, 8.495], [-6.771, -9.587, 8.496], [-8.457, -8.372, 8.506], [-5.084, -8.371, 8.505], [-6.779, -5.92, 10.055], [-5.032, -2.395, 10.056], [-1.73, -2.402, 10.06], [-6.767, -1.294, 10.077], [-8.472, -7.076, 10.129], [-5.087, -7.079, 10.129], [-3.392, -5.85, 10.231], [-3.378, -1.126, 10.26], [-5.051, -3.318, 12.167], [-1.712, -3.34, 12.16], [-8.228, -7.818, 12.287], [-5.371, -7.816, 12.28], [-6.77, -5.339, 12.503], [-6.757, -1.196, 12.61], [-6.791, -5.466, 15.404], [-6.738, -9.404, 15.657], [-3.416, -7.484, 15.612], [-3.367, -3.584, 15.652], [-6.737, -1.712, 15.722], [-4.507, -1.711, 17.193], [-4.528, -9.366, 17.174], [-7.957, -7.466, 17.047], [-4.566, -5.532, 17.018], [-7.925, -3.648, 17.115], [-9.069, -9.367, 18.631], [-5.75, -7.413, 18.518], [-2.356, -5.582, 18.491], [-5.699, -3.663, 18.565], [-2.273, -1.734, 18.65], [-6.761, -9.382, 21.288], [-3.445, -7.459, 21.214], [-6.842, -5.481, 21.186], [-3.406, -3.557, 21.33], [-6.784, -1.674, 21.348], [-4.569, -1.684, 22.817], [-4.563, -9.324, 22.796], [-7.972, -7.424, 22.626], [-4.616, -5.525, 22.636], [-7.957, -3.622, 22.794]]}}], "notes_on_the_results": {"notes": ["in cell 1 the two interfaces together are rich in the semiconductor's anions, as the search could choose among a face's endings and add atoms; a real contact with fewer to draw on could have another barrier", "at hole barriers under 0.23 eV the Fermi level is inside r²SCAN's own valence band, whose holes may hold the barrier up", "the search could add or remove atoms at the chemical potentials given, as if from a reservoir, and the interface energy includes what that gained; had the two crystals been their only source, with pure elements left over, the same cells would give 1.31 J/m², or less if those elements reacted in turn"]}, "run_times": ["structure search with the learned potential PET-MAD, 2 runs (129 to 144 atoms): 679 to 715 s each on 16 vCPUs (AMD EPYC).", "r²SCAN relaxation in our DFT code, 2 runs (129 to 144 atoms): 106 to 241 s each on 16 vCPUs (AMD EPYC).", "r²SCAN single point in our DFT code (129 atoms): 799 s on 16 vCPUs (Intel Xeon).", "r²SCAN single point in our DFT code (144 atoms): 292 s on 16 vCPUs (Intel Xeon)."]}